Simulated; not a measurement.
{"formula": "Sr3Zn9Ga2", "space_group": "Immm", "property": "orbital make-up of the electronic states", "method": {"name": "r²SCAN, with Löwdin's projections of the states", "program": "our DFT code", "known_error": "In our tests on 61 crystals, our DFT code and VASP agreed within 0.05 eV on a centre and 1 point on a share nine times in ten, but another choice of orbitals often changes a share by 10 to 60% of itself, and typically moves a centre by 0.1 eV, or by 0.3 for an early metal's d and 0.7 for a metal's p."}, "notes": ["Our DFT code projects the states on free atoms' orbitals, made orthogonal by Löwdin's method, and our own script averages over energy, so counts and shares are approximate.", "A shell's centre is the mean energy of the middle 80% of its filled states, over all its element's atoms, and its marks are the means around their 10% and 90% points. Its count includes its share of the bonds, so a formally empty shell has one too.", "In our tests against measurement (in arXiv:1505.05245 and arXiv:2007.11150), r²SCAN put the d states of Zn and Cd 1.6 to 3.2 eV too high.", "Energies are from the Fermi level, and states are counted down to −17 eV. A shell may have gaps between its marks, so its centre is a mean and needn't be a level. Weight in a distant band can pull a mark far out, and the centre too.", "Densities of states are of both spins, and are converged to about 5%, except beside narrow peaks and in dips. Those at the Fermi level are averaged over about 0.1 eV, so beside a steep edge they take in its tail.", "The empty d shell of Sr is projected on for the shares, and not for the counts.", "The d shell of Sr is wide enough to take in part of the neighbours' states, so its weight at the Fermi level can be too high."], "caution": "Some of these results are doubtful; see the notes after them.", "values": {"filled_shells": {"Zn 3d": {"electrons_per_atom": 10.0, "centre_eV": -7.49, "lower_mark_eV": -7.8, "upper_mark_eV": -7.1}, "Ga 4s": {"electrons_per_atom": 1.7, "centre_eV": -6.33, "lower_mark_eV": -8.9, "upper_mark_eV": -2.4}, "Ga 4p": {"electrons_per_atom": 3.4, "centre_eV": -2.75, "lower_mark_eV": -6.6, "upper_mark_eV": -0.5}}, "states_at_the_fermi_level_per_eV_per_atom": 0.4, "mean_states_per_eV_per_atom_in_ranges_from_the_fermi_level": {"−1.5 to 0 eV": 0.4, "−0.3 to 0 eV": 0.36, "0 to 0.3 eV": 0.44, "0 to 1.5 eV": 0.38}, "shares_at_the_fermi_level_percent": {"Sr 4d": 39, "Ga 4p": 16, "Ga 4s": 1, "Zn 3d": 1, "the rest": 42}, "states_at_the_fermi_level_per_eV_per_atom_of_its_element": {"Sr 4d": 0.72, "Zn 3d": 0.008, "Ga 4s": 0.041, "Ga 4p": 0.46}}, "structure": {"cell": {"a": 4.387, "b": 9.792, "c": 13.074}, "sites": [["Sr", "2a", 0, 0, 0], ["Sr", "4i", 0, 0, 0.3036], ["Zn", "2d", 0.5, 0, 0.5], ["Zn", "8l", 0, 0.2835, 0.1277], ["Zn", "8l", 0, 0.3551, 0.3326], ["Ga", "4h", 0, 0.211, 0.5]], "relaxed_in": "r²SCAN", "starting_structure": "a calculated one from the Alexandria database"}, "ground_state": {"method": "r²SCAN", "program": "our DFT code", "energy_above_hull_meV_per_atom": 94, "magnetic_order": "none"}, "notes_on_the_results": {"notes": ["Within 1.5 eV of the Fermi level the density of states, per eV and atom and averaged over about 0.1 eV, is highest (0.53) at −0.65 eV. Within 1.5 eV of the Fermi level it is lowest (0.34) at +0.70 eV.", "The rest of the states lies in shells that aren't named, such as most elements' outer s, or in no orbital, as between the atoms. At the Fermi level it is so large that the named shells are a poor description. Most metals' empty p shells aren't projected on, so their neighbours' counts and shares take in part of that weight."]}, "run_times": {"this_property": ["Our DFT code, r²SCAN single point with density of states, 2 runs (14 atoms, 9×9×9 k-mesh, 16×16×16 k-mesh for the density of states): 3.7 to 4.8 min each on 16 vCPUs (Intel Xeon).", "Of these, the runs added for the analysis of the shells (methods run: r²SCAN) used 60 vCPU-minutes.", "Of these, the runs added for the analysis of the Fermi level (methods run: r²SCAN) used 78 vCPU-minutes.", "A calculation may also rest on runs that weren't added for it."]}}